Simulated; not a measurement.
{"formula": "FeAs4", "space_group": "C222_1", "property": "point defect", "of": {"defect": "Si on As's site", "site": ["As", "8c", 0.2189, 0.4772, 0.7022]}, "method": {"name": "r²SCAN supercell at one k-point, searched from several starting structures in PBEsol, corrected for its size, and set against HSE06's band edges", "program": "VASP 6.6.1, with our DFT code for the band edges and the permittivity, and pydefect 0.10.1 for the correction", "known_error": "Twenty-four acceptors' levels were 0.26 eV from measured ones on average, and mostly too deep; formation energies were 0.5 eV off for Schottky and Frenkel pairs, nearly all in halides, and a like calculation of neutral oxygen vacancies was 0.8 eV off."}, "notes": ["Charges from +1 to −1 were calculated, in a supercell of 60 atoms whose images lie 11.0 Å apart. There, at one mean-value k-point, away from Γ, VASP relaxed nine defect structures with PBEsol, and then, with r²SCAN, the best at each charge that the defect held. A relaxation stops, often at its first step in the second functional, once it is predicted to gain under 4 meV more in the first or 8 meV in the second, and that gain is counted. One that runs out of steps may have up to 50 meV left. The size correction (after Kumagai and Oba) uses a static permittivity of 28 to 33 by axis. Of two sites it is on the one that is lowest at a charge of −1, by 0.40 eV in PBEsol. Its other charges were started only there, and on another site its levels may differ.", "This method can miss carriers that trap themselves on low-spin Co in its oxides, so it may miss one on Fe here, and a shallow level may in truth be deep.", "Only the nearest neighbours are listed, so longer bonds may be left out. HSE06 may make the gap of a non-magnetic compound of Fe far too wide, as it does pyrite's by over 1 eV, so levels may lie nearer one edge or both than is given. The edges' error also passes into the formation energies of charged states, and of those with a shallow or localised carrier.", "The remaining notes are on the crystal's structure and ground state.", "r²SCAN puts the magnetic metals Cr, Fe and Co too low in energy beside many of their compounds, so one that has been made can seem unstable, most of all where that element is among its competing phases."], "caution": "Some of these results are doubtful; see the notes after them.", "structure": {"cell": {"a": 5.389, "b": 10.97, "c": 5.931}, "sites": [["Fe", "4b", 0, 0.1787, 0.25], ["As", "8c", 0.1815, 0.1881, 0.6242], ["As", "8c", 0.2189, 0.4772, 0.7022]], "relaxed_in": "r²SCAN", "starting_structure": "a calculated one from the Alexandria database"}, "values": {"host_band_gap_eV": 1.5, "stable_charges": [0, -1], "transition_levels": [{"charges": "0/-1", "above_valence_band_eV": 0.02, "below_conduction_band_eV": 1.48, "kind": "shallow acceptor"}], "formation_energy_with_fermi_level_at_valence_band_top_eV": {"0": 1.08, "-1": 1.1}, "formation_energy_with_fermi_level_in_mid_gap_eV": 0.35, "growth_for_these_energies": {"favours_the_defect": "most", "chemical_potentials_from_elements_at_0_K_eV": {"Si": -0.34, "As": 0.0}, "in_equilibrium_with": ["the phases into which the crystal would decompose, in its place", "elemental As", "solid SiAs₂ from the Materials Project"]}}, "ground_state": {"method": "r²SCAN", "program": "our DFT code", "energy_above_hull_meV_per_atom": 30, "magnetic_order": "none"}, "notes_on_the_results": {"notes": ["Aligned by the mean electrostatic potential, HSE06's valence-band top lies 0.59 eV below r²SCAN's, and its conduction-band bottom 0.36 eV above r²SCAN's, whose gap is 0.55 eV with the supercell's settings. Unless it is said below, a deep level stays put while those edges move, so its depth changes by that edge's shift.", "The level (0/−1) is shallow: no deeper state of its hole was found by a search that began in PBEsol, and a hydrogen-like model with a calculated band mass of 1.1 free-electron masses binds it by roughly 0.016 eV.", "At a charge of −1, it has 1 Fe at 2.24 Å and 3 As at 2.37 to 2.46 Å, where As had 1 Fe at 2.30 Å and 3 As at 2.43 to 2.59 Å.", "These energies put the crystal 30 meV per atom above its competing phases of other formulas, so it is taken as level with them, which narrows the chemical potentials' range or fixes them.", "With the Fermi level less than 0.40 eV below the conduction-band bottom its energy is below zero, so it would form until it had pushed the Fermi level back.", "The remaining notes are on the crystal's structure and ground state.", "Another structure of this formula, one built by analogy with a form of FeP₄, in space group C2/c, lies 13 meV per atom below the crystal.", "At its size, the gap in r²SCAN is typically 20 to 40% too narrow, by our tests, and can be under half the real one."]}, "run_times": {"this_property": ["Our DFT code, r²SCAN single point (10 atoms, 72 k-points): 19 s on 4 vCPUs (Intel Xeon).", "Our DFT code, HSE06 single point with band energies (10 atoms, 90 k-points, bands at 10 k-points): 3.8 min on 16 vCPUs (Intel Xeon).", "Our DFT code, r²SCAN single point with band energies (10 atoms, 135 k-points, bands at 4 k-points): 19 s on 4 vCPUs (Intel Xeon).", "Our DFT code, r²SCAN DFPT Γ-point phonons, permittivity and Born charges with their ground state (10 atoms, 240 k-points, further k-points of its own for the field's response): 72 s on 16 vCPUs (Intel Xeon).", "pydefect, finite-size charge corrections, 8 runs: 2 to 3 s each on 4 vCPUs (AMD EPYC), summing to 19 s.", "Its runs, timed or not, include those on the perfect crystal, and any on an element, but not those behind its hull of competing phases."]}}